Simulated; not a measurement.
{"formula": "Li3VO4·8H2O", "space_group": "P1", "property": "orbital make-up of the electronic states", "method": {"name": "r²SCAN+rVV10, with Löwdin's projections of the states", "program": "our DFT code", "known_error": "In our tests on 61 crystals, our DFT code and VASP agreed within 0.05 eV on a centre and 1 point on a share nine times in ten, but another choice of orbitals often changes a share by 10 to 60% of itself, and typically moves a centre by 0.1 eV, or by 0.3 for an early metal's d and 0.7 for a metal's p."}, "notes": ["Our DFT code projects the states on free atoms' orbitals, made orthogonal by Löwdin's method, and our own script averages over energy, so counts and shares are approximate.", "A shell's centre is the mean energy of the middle 80% of its filled states, over all its element's atoms, and its marks are the means around their 10% and 90% points. Its count includes its share of the bonds, so a formally empty shell has one too.", "What a shell has below the lowest energy that is counted, as in the 2s bands of N, O and F, is left out, so its count can be short.", "Energies are from the valence-band top, and states are counted down to −12 eV. A shell may have gaps between its marks, so its centre is a mean and needn't be a level. Weight in a distant band can pull a mark far out, and the centre too.", "The shares of the highest filled and the lowest empty state are means over any states that are degenerate with them. Those within 0.3 eV can differ, since a flatter band nearby can outweigh that state.", "The rest of the states lies in shells that aren't named, such as most elements' outer s, or in no orbital, as between the atoms. Most metals' empty p shells aren't projected on, so their neighbours' counts and shares take in part of that weight.", "The remaining notes are on the crystal's structure and ground state.", "In a chromate or an alkali metal's vanadate, the gap in r²SCAN+rVV10 can be too wide, as four were by 15 to 23% in our tests."], "values": {"filled_shells": {"V 3d": {"electrons_per_atom": 2.9, "centre_eV": -2.27, "lower_mark_eV": -3.5, "upper_mark_eV": -1.8}, "O 2p": {"electrons_per_atom": 5.0, "centre_eV": -2.76, "lower_mark_eV": -6.9, "upper_mark_eV": -0.5}, "H 1s": {"electrons_per_atom": 0.4, "centre_eV": -6.38, "lower_mark_eV": -7.1, "upper_mark_eV": -3.8}}, "shares_within_0.3_eV_of_the_valence_band_top_percent": {"O 2p": 98, "H 1s": 1, "the rest": 1}, "shares_within_0.3_eV_of_the_conduction_band_bottom_percent": {"V 3d": 68, "O 2p": 26, "H 1s": 3, "the rest": 3}, "shares_of_the_highest_filled_state_percent": {"O 2p": 99, "the rest": 1}, "shares_of_the_lowest_empty_state_percent": {"V 3d": 69, "O 2p": 23, "H 1s": 4, "the rest": 4}}, "structure": {"cell": {"a": 5.859, "b": 6.448, "c": 7.229, "alpha": 88.92, "beta": 89.54, "gamma": 88.95}, "sites": [["Li", "1a", 0, 0, 0], ["Li", "1a", 0.0929, 0.6165, 0.4833], ["Li", "1a", 0.5005, 0.1096, 0.7679], ["V", "1a", 0.5861, 0.4913, 0.2692], ["O", "1a", 0.0109, 0.4978, 0.7251], ["O", "1a", 0.0135, 0.911, 0.4967], ["O", "1a", 0.0862, 0.1641, 0.2063], ["O", "1a", 0.0871, 0.7135, 0.0332], ["O", "1a", 0.166, 0.1067, 0.7874], ["O", "1a", 0.4223, 0.5956, 0.4433], ["O", "1a", 0.523, 0.6169, 0.0643], ["O", "1a", 0.523, 0.2338, 0.25], ["O", "1a", 0.5633, 0.9733, 0.5354], ["O", "1a", 0.5668, 0.4042, 0.7547], ["O", "1a", 0.6655, -0.0041, 0.9816], ["O", "1a", 0.8719, 0.5117, 0.3106], ["H", "1a", 0.0373, 0.5794, 0.8374], ["H", "1a", 0.0469, 0.9996, 0.3866], ["H", "1a", 0.1147, 0.0334, 0.6757], ["H", "1a", 0.1188, 0.2533, 0.7661], ["H", "1a", 0.2513, 0.1968, 0.2172], ["H", "1a", 0.2521, 0.6789, 0.0523], ["H", "1a", 0.4992, 0.482, 0.6482], ["H", "1a", 0.4997, 0.8379, 0.5005], ["H", "1a", 0.538, 0.486, 0.8683], ["H", "1a", 0.541, 0.0693, 0.4269], ["H", "1a", 0.6115, 0.0846, 0.086], ["H", "1a", 0.6153, 0.8529, 0.0143], ["H", "1a", 0.8461, 0.9268, 0.5139], ["H", "1a", 0.8467, 0.4645, 0.73], ["H", "1a", 1.0018, 0.2916, 0.2442], ["H", "1a", 1.0032, 0.6399, 0.1337]], "relaxed_in": "r²SCAN+rVV10", "starting_structure": "a calculated one from the Materials Project"}, "ground_state": {"method": "r²SCAN+rVV10", "program": "our DFT code", "energy_above_hull_meV_per_atom": 0, "magnetic_order": "none"}, "run_times": {"this_property": ["Our DFT code, r²SCAN+rVV10 single point with density of states (32 atoms, 80 k-points, 720-point k-mesh for the density of states): 82 s on 16 vCPUs (AMD EPYC)."]}}